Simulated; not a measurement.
{"formula": "Ni2NbGa", "space_group": "Fm-3m", "property": "relaxed structure and ground state", "method": {"name": "LDA", "program": "dft", "in_general": "The crystal is relaxed with density functional theory in a plane-wave PAW code, using LDA, the local density approximation, with spin. DFT starts from a learned potential's guess (PET-MAD or PET-OMat) where that lies near the starting structure, and from the starting structure too where the guess goes far. A few collinear magnetic orders are tried wherever a moment survives, and the relaxation keeps the starting symmetry unless such an order lowers it. All this is at 0 K, for perfectly ordered crystals, without zero-point energy, spin–orbit coupling, a Hubbard U or long-range dispersion forces.", "caveats": ["Its PAW files were made for PBE, and in tests two programs' LDA formation energies typically differed by 0.01 eV per atom, and by 0.02 in oxides."]}, "structure": {"cell": {"a": 5.856}, "sites": [["Ni", "8c", 0.25, 0.25, 0.25], ["Nb", "4a", 0, 0, 0], ["Ga", "4b", 0.5, 0.5, 0.5]], "relaxed_in": "LDA", "starting_structure": "a calculated one from the Materials Project", "before_relaxation": {"space_group": "Fm-3m", "cell": {"a": 5.947}, "sites": [["Ni", "8c", 0.25, 0.25, 0.25], ["Nb", "4a", 0, 0, 0], ["Ga", "4b", 0.5, 0.5, 0.5]]}}, "values": {"volume_Å3_per_atom": 12.55, "density_g_per_cm3": 9.26, "formation_energy_eV_per_atom": -0.389, "band_gap_eV": 0.0, "magnetic_order": "none"}, "notes_on_the_results": {"notes": ["Relaxed Ni₂NbGa: space group Fm-3m, 4 atoms in the primitive cell, 12.55 Å³ per atom, 9.26 g/cm³", "Neighbours: Ni has 4 Nb at 2.54 Å, 4 Ga at 2.54 Å and 6 Ni at 2.93 Å. Nb has 8 Ni at 2.54 Å and 6 Ga at 2.93 Å. Ga has 8 Ni at 2.54 Å and 6 Nb at 2.93 Å.", "Formation energy: −0.389 eV per atom, from ferromagnetic fcc Ni (space group Fm-3m), bcc Nb (space group Im-3m) and α-Ga (space group Cmce).", "Magnetism: no moments. No lower state came from starting with parallel spins.", "Band gap (LDA): none, so it is a metal. The density of states at the Fermi level, averaged over about 0.1 eV, is 0.53 per eV per atom."]}, "run_times": {"this_calculation": ["LDA single point, 4 runs (4 atoms): from 4 s (9×9×9 k-mesh, light settings) to 11 s (9×9×9 k-mesh, spin-polarised, light settings) on 4 vCPUs (Intel Xeon), summing to 30 s.", "LDA relaxation, 2 runs (4 atoms, 4 steps): 11 s (16×16×16 k-mesh) and 12 s (9×9×9 k-mesh) on 4 vCPUs (Intel Xeon).", "LDA single point with band energies (4 atoms, 1,024 k-points, bands at 145 k-points): 14 s on 4 vCPUs (Intel Xeon).", "Together these used 4.5 vCPU-minutes."]}}